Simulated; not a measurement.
{"formula": "Co5SbO8", "space_group": "C2/c", "property": "Bader charges", "method": {"name": "r²SCAN+U (U = 2.3 eV on Co), with Bader's analysis of the density", "program": "our DFT code", "known_error": "In our tests on over 100 crystals, our DFT code's and VASP's mean charges of an element differed by 0.01 e in the median, and by about 0.3 e at most, in perchlorates, where our DFT code's match a calculation with all the electrons."}, "notes": ["Sites are numbered by element in the order of the structure's list, and are given only where an element's atoms differ by 0.05 e or more.", "A Bader charge is not an oxidation state: in a salt it's usually smaller, and in an alloy it also counts how the atoms share the space.", "Our own script averages the atoms' charges, and gives any maximum of the density on a bond between two like atoms of a non-metal or metalloid to those atoms.", "The values leave out spin–orbit coupling.", "The remaining notes are on the crystal's structure and ground state.", "In our tests on oxides, the gap in r²SCAN with a U missed measured ones by 0.5 eV on average, and was about as often too wide as too narrow.", "r²SCAN+U can choose the wrong magnetic order, or give one to a crystal that really has none."], "caution": "The crystal's structure or ground state is in some doubt; see the notes after the results.", "structure": {"cell": {"a": 10.677, "b": 5.966, "c": 10.333, "beta": 108.96}, "sites": [["Co", "4a", 0, 0, 0], ["Co", "4b", 0, 0.5, 0], ["Co", "4e", 0, 0.7479, 0.25], ["Co", "8f", 0.2028, 0.2464, 0.3192], ["Sb", "4c", 0.25, 0.25, 0], ["O", "8f", 0.1009, 0.2694, 0.6107], ["O", "8f", 0.1289, 0.0232, 0.8827], ["O", "8f", 0.1307, 0.4828, 0.8852], ["O", "8f", 0.1311, 0.2504, 0.1144]], "relaxed_in": "r²SCAN+U (U = 2.3 eV on Co)", "starting_structure": "a calculated one from the Materials Project"}, "values": {"mean_charges_e": {"Co": 1.45, "Sb": 3.02, "O": -1.28}, "charges_of_unlike_sites_e": {"Co1": 1.4, "Co2": 1.69, "Co3": 1.4, "Co4": 1.38, "O1": -1.24, "O2": -1.3, "O3": -1.3, "O4": -1.3}, "mean_basin_volumes_Å3": {"Co": 9.7, "Sb": 8.8, "O": 12.3}}, "ground_state": {"method": "r²SCAN+U", "program": "our DFT code", "energy_above_hull_meV_per_atom": 15, "magnetic_order": "antiferromagnetic", "kind_of_order_is_decided_in_this_method": false}, "notes_on_the_results": {"notes": ["The remaining notes are on the crystal's structure and ground state.", "The magnetic order is undecided, since the lowest states are too close to rank with confidence.", "In rougher runs, whose k-points may differ, another magnetic order lies only 1.4 meV per Co below the one that is given, and has a gap in r²SCAN+U that is about 0.4 eV narrower."]}, "run_times": {"this_property": ["Our DFT code, r²SCAN+U single point with Bader charges (56 atoms, 60 k-points, spin-polarised): 4.4 min on 16 vCPUs (AMD EPYC)."]}}